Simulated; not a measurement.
{"formula": "Na2C3O2", "space_group": "C2/c", "property": "lattice thermal conductivity", "of": {"temperature_K": 600}, "method": {"name": "the phonons' Boltzmann equation with three-phonon, four-phonon and isotope scattering, and wave-like tunnelling between branches, on forces from r²SCAN", "program": "The DFT code, phono3py 4.13 and FourPhonon 1.3, with our own scripts for the force constants", "known_error": "In our tests near 300 K, some in PBEsol, crystals that were too anharmonic for this method or had imaginary modes came out at 0.3 to 4 times the measured value."}, "notes": ["An element's sites are numbered in the order in which the structure lists them.", "Wavevectors q are in the reciprocal axes of the conventional cell.", "The remaining notes are on the crystal's structure and ground state.", "The gap in r²SCAN is typically 20 to 30% too narrow, by our tests."], "caution": "Some of these results are doubtful; see the notes after them.", "values": {"conductivity_W_per_m_K": null}, "structure": {"cell": {"a": 9.314, "b": 7.281, "c": 6.322, "beta": 119.44}, "sites": [["Na", "8f", 0.1858, 0.1211, 0.2333], ["C", "4e", 0, 0.495, 0.25], ["C", "4e", 0, 0.6949, 0.25], ["C", "4e", 0, 0.8647, 0.25], ["O", "8f", 0.1376, 0.4147, 0.3331]], "relaxed_in": "r²SCAN", "starting_structure": "a measured one from the Crystallography Open Database"}, "ground_state": {"method": "r²SCAN", "program": "dft", "energy_above_hull_meV_per_atom": 327, "magnetic_order": "none"}, "notes_on_the_results": {"notes": ["The conductivity isn't settled, since the calculation gives its phonons a mean width of 25.4% of their frequencies, counting none as over 100%, which is too wide for the method, whose limit is 8%. That width may be the method's error, since the crystal has stiff bonds, with phonons up to 2068 cm⁻¹, and where such bonds swing, as in a molecular ion, this method can overstate four-phonon scattering. Without four-phonon scattering, whose calculated rates are unsure once they are so high, the mean width would be 4.0%. The fitted force constants give no imaginary phonon.", "The solution itself came to 1.32 W/(m K), as a mean over directions. That and the figures below may be far off, and count as no values. In our tests, crystals that were too anharmonic mostly came out at 0.4 to 0.9 times their measured conductivities, but CuI at 4 times. The force constants were fitted to the forces in 100 randomly displaced supercells, with Born charges found by perturbation theory with r²SCAN.", "By direction, the solution came to 1.13 W/(m K) along a, 1.91 along b and 0.82 along c, and its principal values are 0.82, 1.23 and 1.91. The lowest lies along c.", "The heat capacity is 2.63 MJ/(m³ K). In displacements as large as classical thermal motion's, the cubic forces are 23% of the harmonic ones. The strongest bonds set that figure, which says little of a loosely held atom. Over all the modes, most of which carry little heat, the phonons' widths are on average 25.4% of their frequencies, and would be 4.0% without four-phonon scattering. Four-phonon collisions make 54% of the scattering of those that carry the heat.", "Half of the heat is carried by phonons below 59 cm⁻¹, and nine tenths below 139, in a spectrum that reaches 2068 and whose widest gap runs from 904 to 1349. Half is carried by free paths of over 4.2 nm, in modes that hold 0.67% of the heat capacity. Half is carried by phonons that are faster than 2.9 km/s, and half by those that live longer than 1.2 ps. These medians follow whichever modes still carry the heat, so more scattering can raise them. Those figures are of the mean over directions. In the worst one, half of the heat is carried by modes that hold 0.53% of the heat capacity, and the carriers' velocities have a median component that way of 1.8 km/s, and their lifetimes a median of 1.1 ps. In the best, those are 0.28%, 2.6 km/s and 1.2 ps.", "By frequency, in steps of 20 cm⁻¹ from zero, the shares of the heat are 10, 16, 25, 17, 10, 7, 5, 3 and 2%, with 5% above 180. By branch, counted from the lowest at each wavevector, the first 6 carry 19, 29, 29, 4, 4 and 2%, and the other 36 together 13%.", "These are the 8 modes with the largest shares of the heat on this mesh of 630 wavevectors, each with its number of equivalent wavevectors, its frequency, speed and lifetime, and their joint share: branch 2 at q = (0, 0, 1/9), ×2, 18 cm⁻¹, 2.9 km/s, 26 ps, 5.0%; branch 3 at q = (0, 1/7, 1/9), ×4, 53 cm⁻¹, 6.2 km/s, 2.4 ps, 3.5%; branch 3 at q = (1/5, 0, 0), ×2, 44 cm⁻¹, 5.3 km/s, 4.2 ps, 3.0%; branch 3 at q = (0, 1/7, 0), ×2, 48 cm⁻¹, 7.1 km/s, 2.4 ps, 2.6%; branch 3 at q = (1/5, 0, −1/9), ×2, 35 cm⁻¹, 4.8 km/s, 4.1 ps, 2.3%; branch 3 at q = (1/5, 1/7, 0), ×4, 62 cm⁻¹, 5.8 km/s, 1.6 ps, 2.2%; branch 1 at q = (0, 0, 1/9), ×2, 16 cm⁻¹, 2.4 km/s, 17 ps, 2.1%; branch 3 at q = (1/5, 1/7, −1/9), ×4, 57 cm⁻¹, 6.1 km/s, 1.4 ps, 2.0%. The modes nearest Γ also stand for the longer waves that the mesh misses, so their shares, and those of the lowest frequencies, depend on the mesh. The four-phonon rates are sampled at random, so the lifetime and share of a mode that is scattered mostly that way can be far off.", "It would be 79% higher without four-phonon scattering, the same with one isotope of each element, and the same by relaxation times, which treat every collision as resisting the flow. Tunnelling between modes gives 58% of it, or 0.77 W/(m K), which is left out of the shares of the heat above. Our own correction for the longest sound waves, which phono3py's mesh samples poorly, gives 6% of the conductivity. In grains of 100 nm, whose walls scatter every phonon, it is 1.27 W/(m K), or 96% as much. That includes 0.77 W/(m K) of tunnelling, which was calculated again with the walls' scattering added to the modes' widths. Of the heat in those grains, tunnelling aside, half is carried below 62 cm⁻¹ and nine tenths below 144, and the lowest three branches carry 74%. With tunnelling, the conductivity within such a grain is 1.09 W/(m K) along a, 1.87 along b and 0.78 along c. Tunnelling isn't calculated again for the mean values without four-phonon scattering and with one isotope of each element, but is held at 0.77 W/(m K).", "By the fitted force constants, the lowest optical mode at Γ is 100 cm⁻¹, moving the atoms mostly along b, with 39% of its kinetic energy on Na, 32% on C (11% on C3 and 11% on C1) and 28% on O; and the lowest mode of the waves that double the cell, at the zone-boundary point q = (1, 0, 0), is 33 cm⁻¹, moving the atoms mostly along a, with 51% of its kinetic energy on Na, 27% on O and 23% on C (18% on C3). Under 40 cm⁻¹ the fit can be off by tens of cm⁻¹, and can hide a weak instability. A mode can be low because its atoms are heavy, so these shares needn't show which atom is held most loosely.", "At 600 K its phonons are strongly damped. Heat then also shifts their frequencies, which is left out, and can change the value by a third or more. The widths and the four-phonon share may be too high, and the conductivity too low, since the crystal has stiff bonds, with phonons up to 2068 cm⁻¹, and where such bonds swing, as in a molecular ion, this method can overstate four-phonon scattering.", "A separate calculation of its harmonic spectrum, by frozen waves, found no imaginary mode at its own wavevectors."]}, "run_times": {"this_property": ["Drawing of randomly displaced supercells: 2 s on 4 vCPUs (Intel Xeon).", "r²SCAN single point, 64 runs: from 6 s (70 atoms, 4 k-points) to 12 s (70 atoms, 2×2×2 k-mesh) on 16 vCPUs (AMD EPYC), summing to 9.3 min.", "r²SCAN single point, 40 runs: from 9 s (42 atoms, 4 k-points) to 18 s (56 atoms, 6 k-points) on 4 vCPUs (AMD EPYC), summing to 8.6 min.", "r²SCAN DFPT permittivity and Born charges with their ground state (14 atoms, 48 k-points, further k-points of its own for the field's response): 11 s on 16 vCPUs (AMD EPYC).", "phono3py and FourPhonon, phonon Boltzmann transport with three-phonon scattering and randomly sampled four-phonon processes, after a fit of force constants to given forces (14 atoms, 630 three-phonon q-points): 7.4 min on 16 vCPUs (AMD EPYC).", "Together these used 5.1 vCPU-hours."]}}